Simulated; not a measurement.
{"formula": "La2Ru4IrB4", "space_group": "Fmmm", "property": "relaxed structure and formation energy", "method": {"name": "r²SCAN", "program": "dft", "known_error": "On alloys and other crystals with few anions or none in our tests, it missed measured formation enthalpies by 0.05 eV per atom and volumes by 1.5% on average. Its competing phases and elements may have used any of our builds. Put on one zero, their energies agreed within 0.13 meV per atom in nine of ten, but about one magnetic run in fifty ended in another state."}, "notes": ["A learned potential took the relaxation's first steps, and DFT finished it. No distortion of lower symmetry was looked for, except any that an order of spins or orbitals brings, so the crystal may be unstable against one.", "The values with spin–orbit coupling rest on a further run, with no atom moved. All the others leave it out.", "The hull is built from a list of measured and predicted phases of these elements, in the same method. Most of those were relaxed by a learned potential and then loosely by DFT, which in a few left the potential's cell as it was.", "In our tests the cohesive energies of 22 transition metals missed by 0.4 eV per atom on average, and a compound carries its elements' errors in proportion.", "The states at the Fermi level are averaged over about 0.1 eV.", "A label such as Ru1 counts that element's sites, in the structure's order.", "Our list of phases has no other structure of this formula, so none was compared."], "values": {"formation_energy_eV_per_atom": -0.585, "energy_above_hull_meV_per_atom": 17, "cohesive_energy_eV_per_atom": 6.49, "band_gap_eV": 0.0, "states_at_fermi_level_per_eV_per_atom": 0.59, "unenhanced_sommerfeld_coefficient_mJ_per_K2_per_mol_of_atoms": 1.38, "density_g_per_cm3": 9.64, "volume_Å3_per_atom": 14.36, "magnetic_order": "none", "formation_energy_with_spin_orbit_eV_per_atom": -0.583, "band_gap_with_spin_orbit_eV": 0.0, "states_at_fermi_level_with_spin_orbit_per_eV_per_atom": 0.6, "dimensions_of_bonding": 3, "is_polar": false, "nearest_neighbours_Å": {"Ru–B": 2.13, "Ir–B": 2.23, "La–Ru": 3.09}, "neighbours": {"La": "8 Ru (4 at 3.09 and 4 at 3.25 Å), 8 B (2 at 3.14, 2 at 3.23 and 4 at 3.25 Å), 2 Ir at 3.23 Å and 3 La (1 at 3.25 and 2 at 3.77 Å)", "Ru1": "4 B at 2.19 Å, 4 Ru (2 at 2.80 and 2 at 2.89 Å), 2 Ir at 2.81 Å and 4 La at 3.25 Å", "Ru2": "4 B at 2.13 Å, 4 Ru (2 at 2.80 and 2 at 2.89 Å) and 4 La at 3.09 Å", "Ir": "4 B at 2.23 Å, 4 Ru at 2.81 Å and 4 La at 3.23 Å", "B": "4 Ru (2 at 2.13 and 2 at 2.19 Å), 1 Ir at 2.23 Å and 4 La (1 at 3.14, 1 at 3.23 and 2 at 3.25 Å)"}, "lowest_mixture_of_other_formulas": [{"formula": "LaRu2B2", "space_group": "Fddd", "share_of_atoms": 0.606, "formation_energy_eV_per_atom": -0.593, "structure_is_by_analogy": true}, {"formula": "La2Ru2Ir3B4", "space_group": "Fmmm", "share_of_atoms": 0.333, "formation_energy_eV_per_atom": -0.727, "structure_is_from": "OQMD"}, {"formula": "Ru", "share_of_atoms": 0.061}], "energy_above_that_mixture_meV_per_atom": 17}, "structure": {"cell": {"a": 5.595, "b": 9.771, "c": 11.56}, "sites": [["La", "8i", 0, 0, 0.3596], ["Ru", "8e", 0.25, 0.25, 0], ["Ru", "8f", 0.25, 0.25, 0.25], ["Ir", "4a", 0, 0, 0], ["B", "16m", 0, 0.1696, 0.1289]], "relaxed_in": "r²SCAN", "before_relaxation": {"source": "a calculated one from the Open Quantum Materials Database", "space_group": "Fmmm", "cell": {"a": 5.605, "b": 9.827, "c": 11.592}, "sites": [["La", "8i", 0, 0, 0.3591], ["Ru", "8e", 0.25, 0.25, 0], ["Ru", "8f", 0.25, 0.25, 0.25], ["Ir", "4a", 0, 0, 0], ["B", "16m", 0, 0.1673, 0.1295]]}}, "notes_on_the_results": {"notes": ["The formation energy is relative to double hcp La, hcp Ru, fcc Ir and α-rhombohedral B.", "No lower state came from starting with parallel or opposed spins."]}, "run_times": {"relaxation_and_ground_state": ["The learned potential PET-MAD, first guess at the structure, which DFT may not use (11 atoms): 10 s on 4 vCPUs (AMD EPYC).", "r²SCAN single point, 6 runs (11 atoms): from 11 s (256 k-points, light settings) to 28 s (240 k-points, spin-polarised, light settings) on 4 vCPUs (AMD EPYC), summing to 1.8 min.", "r²SCAN single point, 6 runs: from 10 s (11 atoms, 640 k-points) to 47 s (22 atoms, 128 k-points, spin-polarised, light settings) on 16 vCPUs (AMD EPYC), summing to 1.9 min.", "r²SCAN relaxation, 2 runs (11 atoms, 5 steps): 10 s (240 k-points) and 19 s (640 k-points) on 16 vCPUs (AMD EPYC).", "r²SCAN single point with band energies (11 atoms, 7×7×7 k-mesh, bands at 258 k-points): 13 s on 16 vCPUs (AMD EPYC).", "r²SCAN single point with density of states (11 atoms, 162 k-points, 1,296-point k-mesh for the density of states): 13 s on 16 vCPUs (AMD EPYC).", "r²SCAN+SOC single point with density of states (11 atoms, 162 k-points, 1,296-point k-mesh for the density of states): 38 s on 16 vCPUs (AMD EPYC).", "Together these used 64 vCPU-minutes."]}}